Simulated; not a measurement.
{"formula": "CsNaAgF6", "space_group": "C2", "property": "magnetic ground state among collinear orders", "method": {"name": "r²SCAN", "program": "our DFT code", "known_error": "On insulators without a U in our tests, it told rightly whether a magnet has a net moment or is an antiferromagnet in 124 of 135, missed measured ordered moments by 0.4 μB on average, and gave an order to 9 of 22 that really have none. Its competing phases and elements may have used any of our builds. Put on one zero, their energies agreed within 0.13 meV per atom in nine of ten, but about one magnetic run in fifty ended in another state."}, "notes": ["The moments are spins alone, and a site's is that within a sphere whose radius is about 0.4 of its atom's shortest bond.", "A label such as F2 counts that element's sites, in the structure's order."], "caution": "Some of these results are doubtful; see the notes after them.", "values": {"magnetic_order": "ferromagnetic", "kind_of_order_is_decided_in_this_method": false, "net_moment_μB_per_formula_unit": 1.0, "magnetisation_T": 0.064, "site_moments_μB": {"Ag": 0.38, "F2": 0.03, "F3": 0.24}, "list_of_orders": [{"order": "spins opposed in none of the Ag–Ag pairs at 5.65 Å and all at 6.38 Å", "energy_meV_per_magnetic_atom": 0.0}, {"order": "spins opposed in none of the Ag–Ag pairs at 5.65 Å and half at 6.38 Å", "energy_meV_per_magnetic_atom": 0.0}, {"order": "parallel spins", "energy_meV_per_magnetic_atom": 0}, {"order": "spins opposed in 1/4 of the Ag–Ag pairs at 5.65 Å and all at 6.38 Å", "energy_meV_per_magnetic_atom": 0.0}, {"order": "spins opposed in all of the Ag–Ag pairs at 5.65 Å and none at 6.38 Å", "energy_meV_per_magnetic_atom": 0.1}]}, "structure": {"cell": {"a": 5.901, "b": 9.648, "c": 6.382, "beta": 91.42}, "sites": [["Cs", "2a", 0, 0, 0], ["Na", "2b", 0, 0.6747, 0.5], ["Ag", "2b", 0, 0.3303, 0.5], ["F", "4c", 0.1387, 0.4751, 0.6662], ["F", "4c", 0.1563, 0.1918, 0.6668], ["F", "4c", 0.2212, 0.8169, 0.6976]], "relaxed_in": "r²SCAN", "starting_structure": "a calculated one from the Alexandria database"}, "ground_state": {"method": "r²SCAN", "program": "our DFT code", "energy_above_hull_meV_per_atom": 31}, "repeats": [{"of": "relaxation and ground state", "report": ["VASP relaxed CsNaAgF₆ again in r²SCAN, from our DFT code's structure but with its own starting spins, with VASP's own PAW files and energies of the elements. Our DFT code's values are in brackets.", "It has space group C2, with a = 5.893 Å (5.901 Å), b = 9.631 Å (9.648 Å), c = 6.386 Å (6.382 Å), β = 91.45° (91.42°), and no atom shifted by more than 0.006 Å within the cell.", "Formation energy: −1.971 eV per atom (−1.957).", "Volume: 20.13 Å³ per atom (20.18).", "Gap: 0.73 eV (0.73).", "Net moment: 1.00 μB per formula unit (1.00).", "Largest site moment: 0.38 μB (0.38).", "Magnetism: undecided, since the lowest states are too close to rank with confidence. One has opposed spins and no net moment, and the results here are for another, which is ferromagnetic, with a net moment of 1.00 μB per formula unit (μ₀M = 0.064 T). The moments within atomic spheres, whose radii are about 0.4 of each atom's shortest bond and so grow with it, are Ag 0.38, F2 0.03, F3 0.24 μB.", "No state is clearly lower than this one, of those found from seven collinear starts. On the structure relaxed from parallel spins, rougher runs with fewer k-points give the states these energies in meV per Ag, by the share of Ag–Ag pairs that are opposed: all at 5.65 Å and none at 6.39 Å, −43; half at 5.65 Å and all at 6.39 Å, −27; none at 5.65 Å and all at 6.39 Å, −25; all at 5.65 Å and all at 6.39 Å, −22; parallel, 0. With each relaxed and with the full k-points, the best other state lies 0.5 meV per Ag lower. That is within these runs' error, and here parallel spins are shown. The list leaves out further states, from −12.0 up.", "The rougher runs and the final ones disagree by far more than their k-points explain, so they probably reached different fillings of the orbitals. So the differences from parallel spins in the list aren't couplings of the spins and aren't counted as such, and the order is in doubt."], "run_times": {"this_calculation": ["VASP, r²SCAN single point, 6 runs (light settings): from 1.8 min (9 atoms, 48 k-points) to 8.6 min (18 atoms, 24 k-points, spin-polarised) on 4 vCPUs (AMD EPYC), summing to 32 min.", "VASP, r²SCAN single point, 9 runs (spin-polarised): from 4.0 min (9 atoms, 108 k-points) to 18 min (18 atoms, 60 k-points) on 16 vCPUs, summing to 75 min.", "The learned potential PET-OMat, finite-difference Hessian to precondition DFT's relaxation, 2 runs: 10 s (9 atoms) and 10 s (18 atoms) on 4 vCPUs (AMD EPYC).", "VASP, r²SCAN relaxation, 3 runs (spin-polarised, 3 steps): from 5.1 min (9 atoms, 60 k-points) to 27 min (18 atoms, 36 k-points) on 16 vCPUs, summing to 47 min.", "VASP, r²SCAN single point with band energies (9 atoms, 108 k-points, bands at 295 k-points, spin-polarised): 13 min on 16 vCPUs (AMD EPYC).", "Together these used 38 vCPU-hours."]}}], "notes_on_the_results": {"notes": ["By their coarse meshes of k-points, the list's energies can be several meV off.", "The lowest orders that were compared lie within 1 meV per magnetic atom of each other, so in this method the crystal would order only below about 10 K, if at all, unless other pairs of spins couple more strongly.", "The magnetic order is undecided, since the lowest states are too close to rank with confidence. One of them has opposed spins and no net moment, and the values are for another.", "This is the lowest state found from ten collinear starts. The list's distances and energies, per Ag, are from rougher runs with fewer k-points, on the structure relaxed from parallel spins. With the full k-points, and relaxed only where that promised a gain, the best other state lies within 0.1 meV per Ag of it. The gap depends on the order: in r²SCAN and on the same k-points, another state, with opposed spins and no net moment, has a gap that is 0.06 eV wider. The list leaves out further states, from 0.0 up.", "Without a U, the gap in r²SCAN of a compound with moments on an open d shell can be several times too narrow."]}}